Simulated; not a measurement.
{"formula": "Ba4PdAu2", "space_group": "C2/m", "property": "orbital make-up of the electronic states", "method": {"name": "r²SCAN, with Löwdin's projections of the states", "program": "our DFT code", "known_error": "In our tests on 61 crystals, our DFT code and VASP agreed within 0.05 eV on a centre and 1 point on a share nine times in ten, but another choice of orbitals often changes a share by 10 to 60% of itself, and typically moves a centre by 0.1 eV, or by 0.3 for an early metal's d and 0.7 for a metal's p."}, "notes": ["Our DFT code projects the states on free atoms' orbitals, made orthogonal by Löwdin's method, and our own script averages over energy, so counts and shares are approximate.", "A shell's centre is the mean energy of the middle 80% of its filled states, over all its element's atoms, and its marks are the means around their 10% and 90% points. Its count includes its share of the bonds, so a formally empty shell has one too.", "Energies are from the Fermi level, and states are counted down to −12 eV, or −17 for Ba 5p. A shell may have gaps between its marks, so its centre is a mean and needn't be a level. Weight in a distant band can pull a mark far out, and the centre too.", "Densities of states are of both spins, and are converged to about 5%, except beside narrow peaks and in dips. Those at the Fermi level are averaged over about 0.1 eV, so beside a steep edge they take in its tail.", "The rest of the states lies in shells that aren't named, such as most elements' outer s, or in no orbital, as between the atoms. Most metals' empty p shells aren't projected on, so their neighbours' counts and shares take in part of that weight.", "The empty d shell of Ba is projected on for the shares, and not for the counts.", "The d shell of Ba is wide enough to take in part of the neighbours' states, so its weight at the Fermi level can be too high.", "These states are calculated without spin–orbit coupling, which would split Au 5d and Ba 5p."], "structure": {"cell": {"a": 17.163, "b": 4.687, "c": 8.069, "beta": 118.1}, "sites": [["Ba", "4i", 0.1254, 0, 0.4466], ["Ba", "4i", 0.3768, 0, 0.0318], ["Pd", "2a", 0, 0, 0], ["Au", "4i", 0.2566, 0, 0.2576]], "relaxed_in": "r²SCAN", "starting_structure": "a calculated one from the Alexandria database"}, "values": {"filled_shells": {"Ba 5p": {"electrons_per_atom": 6.0, "centre_eV": -14.31, "lower_mark_eV": -14.5, "upper_mark_eV": -14.1}, "Pd 4d": {"electrons_per_atom": 9.7, "centre_eV": -2.66, "lower_mark_eV": -2.8, "upper_mark_eV": -2.5}, "Au 5d": {"electrons_per_atom": 9.9, "centre_eV": -4.74, "lower_mark_eV": -4.9, "upper_mark_eV": -4.6}}, "states_at_the_fermi_level_per_eV_per_atom": 0.6, "mean_states_per_eV_per_atom_in_ranges_from_the_fermi_level": {"−1.5 to 0 eV": 0.38, "−0.3 to 0 eV": 0.71, "0 to 0.3 eV": 0.58, "0 to 1.5 eV": 1.22}, "shares_at_the_fermi_level_percent": {"Ba 5d": 62, "Au 5d": 1, "Pd 4d": 1, "the rest": 35}, "states_at_the_fermi_level_per_eV_per_atom_of_its_element": {"Ba 5d": 0.65, "Pd 4d": 0.048, "Au 5d": 0.027}}, "ground_state": {"method": "r²SCAN", "program": "our DFT code", "energy_above_hull_meV_per_atom": 44, "magnetic_order": "none"}, "notes_on_the_results": {"notes": ["Within 1.5 eV of the Fermi level the density of states, per eV and atom and averaged over about 0.1 eV, is highest (2.02) at +1.15 eV. Unaveraged, it is under 0.002, as in a gap or a very light band, from about −1.57 to −1.27 eV."]}, "run_times": {"this_property": ["Our DFT code, r²SCAN single point with density of states, 2 runs (7 atoms, 320 k-points, 2,025-point k-mesh for the density of states): 2.2 to 2.4 min each on 16 vCPUs (Intel Xeon).", "Of these, the runs added for the analysis of the shells (methods run: r²SCAN) used 35 vCPU-minutes.", "Of these, the runs added for the analysis of the Fermi level (methods run: r²SCAN) used 39 vCPU-minutes.", "A calculation may also rest on runs that weren't added for it."]}}